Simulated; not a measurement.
{"material": "C2/m TaTe₂(20-1) on P6₃/mmc Os(0001)", "family": "joints between two conductors", "design": {"substrate": "Os", "film": "TaTe2", "fit": 1}, "method": "One abrupt interface between two stoichiometric slabs in vacuum, at 0 K, with the film strained to the substrate. Each crystal was relaxed beforehand in r²SCAN+rVV10 in VASP. The learned potential PET-MAD ranked its faces and endings, and with D3 chose the arrangement, and but for a ferromagnet set the film's thinning and inner displacements and each slab's far face, which DFT holds as they are. r²SCAN+rVV10 in our DFT code (PAW, 480 eV, dipole correction) relaxed up to 6 Å on each side of the interface, and the same atoms of each slab alone, for up to three pairs of endings. The values are those of the pair with the highest work of separation less what its two cuts cost in the potential.", "check_against_measurements": {"summary": "The works were compared with published values for 30 pairs. The 6 pairs of solid elements, whose values rest on estimated surface energies, were 0.27 J/m² off (root mean square), but the 24 of a metal on a carbide, nitride or boride, mostly measured as liquid drops and then raised by 28% (the median by which the solid metals' calculated surface energies exceed their liquids' measured surface tensions), were 1.3 J/m² too high on average, and their differences hardly beat predicting none (1.15 against 1.26 J/m²). The work functions of 41 faces, nearly all of elements, were 0.31 eV off, and 0.11 eV too low on average. Works between other compounds, and the distance, are unchecked. About a fifth of the library was added after this comparison: most of its magnets, ordered alloys and semimetals, every crystal of over 24 atoms, and those with Pr, Nd or a noble gas.", "properties": {"work of separation": {"bar": "missed, with an error in a change of 1.18 J/m², against a bar of 0.45 and 1.44 for predicting no change", "least_change_taken_as_resolved": "1.45 J/m²"}, "contact potential": {"bar": "missed, with an error in a change of 0.41 eV, against a bar of 0.30 and 0.82 for predicting no change", "least_change_taken_as_resolved": "0.45 eV"}}}, "warnings": ["Nothing tests whether the two crystals would react, or whether this interface could be grown. Other faces, endings or oxygen contents can give very different values."], "substrate": {"formula": "Os", "space_group": "P6_3/mmc", "lattice_lengths_A": [2.728, 2.728, 4.315], "face": "(0001)", "cells_in_the_ending": 1, "outer_planes_before_relaxing": "Os, Os at 2.2 Å", "bare_work_function_eV": 5.46}, "film": {"formula": "TaTe2", "space_group": "C2/m", "lattice_lengths_A": [14.91, 3.671, 9.456], "face": "(20-1)", "cells_in_the_ending": 1, "outer_planes_before_relaxing": "Te₂, Te at 0.6 Å, Ta₃ at 2.0 Å", "bare_work_function_eV": 4.95}, "fit": "3 cells of TaTe₂(20-1) on 16 of Os(0001), with [132] along [11-20], in 103.2 Å² and 150 atoms; the film is strained by −0.9% and −2.3% in the plane and +1.3% along its normal", "values": {"work_of_separation_J_per_m2": 1.63, "shortest_distance_across_A": 2.64, "contact_potential_eV": -0.51}, "standard_errors": {}, "definitions": {"work_of_separation_J_per_m2": "The energy to part the interface into two relaxed slabs, with the film still strained.", "shortest_distance_across_A": "The shortest distance between an atom of the substrate and one of the film.", "contact_potential_eV": "The film's work function less the substrate's, on the bare faces that join."}, "search": ["the learned potential PET-MAD, with D3's dispersion, relaxed 32 placings, and has a work of separation of 1.59 J/m² for this one", "Os ends, before relaxing and in one cell of its face, in Os, Os at 2.2 Å", "TaTe₂ ends, before relaxing and in one cell of its face, in Te₂, Te at 0.6 Å, Ta₃ at 2.0 Å"], "other_endings": [], "bonding": "shortest distance across 2.64 Å (Te–Os, the film's atom first); contacts within 1.17 times their covalent radii and 0.7 Å of both atoms' shortest: Te–Os 16.5 per nm² at 2.64–3.21 Å", "structure": {"cell_A": [[10.914, 0.0, 0.0], [-5.457, 9.452, 0.0], [0.0, 0.0, 38.4]], "symbols": "Os Os Os Os Os Os Os Os Os Os Os Os Os Os Os Os Os Os Os Os Os Os Os Os Os Os Os Os Os Os Os Os Os Os Os Os Os Os Os Os Os Os Os Os Os Os Os Os Os Os Os Os Os Os Os Os Os Os Os Os Os Os Os Os Os Os Os Os Os Os Os Os Os Os Os Os Os Os Os Os Os Os Os Os Os Os Os Os Os Os Os Os Os Os Os Os Te Te Te Ta Ta Ta Te Te Te Te Te Te Ta Ta Ta Te Te Te Te Te Te Ta Ta Ta Te Te Te Te Te Te Ta Ta Ta Te Te Te Te Te Te Ta Ta Ta Te Te Te Te Te Te Ta Ta Ta Te Te Te", "substrate_atoms": 96, "positions_from_the_learned_potential_A": [[0.0, 1.58, 7.18], [1.37, 0.79, 9.27], [0.0, 1.58, 11.45], [1.36, 0.79, 13.6], [-0.0, 1.59, 15.78], [1.38, 0.8, 17.83], [-1.36, 3.94, 7.18], [0.0, 3.15, 9.27], [-1.36, 3.94, 11.45], [-0.01, 3.16, 13.61], [-1.36, 3.95, 15.84], [0.04, 3.13, 17.92], [-2.72, 6.3, 7.18], [-1.36, 5.51, 9.27], [-2.73, 6.3, 11.45], [-1.37, 5.51, 13.61], [-2.72, 6.3, 15.85], [-1.33, 5.53, 17.97], [-4.09, 8.67, 7.18], [-2.73, 7.88, 9.27], [-4.09, 8.66, 11.45], [-2.73, 7.87, 13.61], [-4.08, 8.65, 15.78], [-2.73, 7.92, 17.93], [2.73, 1.58, 7.18], [4.1, 0.79, 9.27], [2.73, 1.58, 11.45], [4.09, 0.79, 13.6], [2.72, 1.57, 15.76], [4.08, 0.79, 17.82], [1.37, 3.94, 7.18], [2.73, 3.15, 9.27], [1.36, 3.94, 11.45], [2.73, 3.15, 13.6], [1.35, 3.94, 15.78], [2.72, 3.14, 17.82], [0.0, 6.3, 7.18], [1.37, 5.51, 9.27], [0.0, 6.3, 11.45], [1.36, 5.51, 13.6], [-0.02, 6.29, 15.8], [1.36, 5.5, 17.86], [-1.36, 8.67, 7.18], [0.0, 7.88, 9.27], [-1.36, 8.66, 11.45], [-0.0, 7.87, 13.6], [-1.38, 8.65, 15.78], [-0.01, 7.88, 17.86], [5.46, 1.58, 7.18], [6.82, 0.79, 9.27], [5.46, 1.58, 11.45], [6.82, 0.79, 13.6], [5.46, 1.58, 15.77], [6.81, 0.78, 17.85], [4.1, 3.94, 7.18], [5.46, 3.15, 9.27], [4.09, 3.94, 11.45], [5.46, 3.16, 13.6], [4.1, 3.94, 15.77], [5.43, 3.14, 17.88], [2.73, 6.3, 7.18], [4.1, 5.51, 9.27], [2.73, 6.3, 11.45], [4.1, 5.51, 13.6], [2.72, 6.29, 15.77], [4.09, 5.51, 17.85], [1.37, 8.67, 7.18], [2.73, 7.88, 9.27], [1.36, 8.66, 11.45], [2.73, 7.88, 13.6], [1.35, 8.67, 15.77], [2.73, 7.88, 17.82], [8.19, 1.58, 7.18], [9.55, 0.79, 9.27], [8.19, 1.58, 11.45], [9.55, 0.79, 13.6], [8.18, 1.59, 15.78], [9.55, 0.79, 17.85], [6.82, 3.94, 7.18], [8.19, 3.15, 9.27], [6.82, 3.94, 11.45], [8.19, 3.16, 13.61], [6.83, 3.95, 15.81], [8.18, 3.13, 17.91], [5.46, 6.3, 7.18], [6.82, 5.51, 9.27], [5.46, 6.3, 11.45], [6.83, 5.51, 13.61], [5.47, 6.29, 15.79], [6.8, 5.52, 17.93], [4.1, 8.67, 7.18], [5.46, 7.88, 9.27], [4.09, 8.66, 11.45], [5.46, 7.87, 13.6], [4.1, 8.67, 15.77], [5.46, 7.88, 17.85], [8.12, 0.48, 31.22], [0.74, 0.42, 31.16], [2.64, 3.61, 30.71], [3.03, 8.04, 29.27], [9.9, 1.51, 29.2], [2.24, 1.28, 29.14], [4.44, 2.55, 27.75], [4.55, 8.91, 27.25], [0.77, 2.53, 27.2], [2.7, 3.63, 24.23], [8.06, 0.39, 24.3], [0.91, 0.54, 23.83], [3.03, 1.73, 22.26], [6.36, 1.33, 22.31], [9.61, 1.23, 22.28], [0.77, 2.6, 20.72], [4.68, 2.71, 20.43], [4.42, 8.87, 20.22], [6.3, 3.63, 31.22], [-1.08, 3.57, 31.16], [0.82, 6.76, 30.71], [6.67, 1.74, 29.27], [8.08, 4.66, 29.2], [0.42, 4.43, 29.14], [2.62, 5.7, 27.75], [8.18, 2.61, 27.25], [-1.05, 5.68, 27.2], [0.87, 6.8, 24.25], [6.13, 3.53, 24.19], [-0.85, 3.58, 23.85], [1.24, 4.92, 22.3], [4.32, 4.84, 22.31], [7.89, 4.4, 22.42], [-1.02, 5.69, 20.73], [2.72, 5.81, 20.23], [8.11, 2.57, 20.47], [4.48, 6.78, 31.22], [-2.9, 6.72, 31.16], [4.46, 0.46, 30.71], [4.85, 4.89, 29.27], [6.26, 7.81, 29.2], [-1.4, 7.58, 29.14], [0.8, 8.86, 27.75], [6.36, 5.76, 27.25], [-2.87, 8.83, 27.2], [4.5, 0.49, 24.23], [4.39, 6.78, 24.29], [-2.8, 6.84, 23.75], [-0.58, 8.04, 22.3], [2.67, 7.84, 22.26], [5.84, 7.78, 22.26], [-2.82, 8.8, 20.7], [0.92, 8.89, 20.23], [6.36, 5.72, 20.55]], "relaxed_positions_A": [[0.0, 1.58, 7.18], [1.37, 0.79, 9.27], [0.0, 1.58, 11.45], [1.34, 0.8, 13.63], [-0.01, 1.59, 15.78], [1.34, 0.8, 17.83], [-1.36, 3.94, 7.18], [0.0, 3.15, 9.27], [-1.36, 3.94, 11.45], [-0.03, 3.17, 13.64], [-1.37, 3.95, 15.82], [0.02, 3.14, 17.9], [-2.72, 6.3, 7.18], [-1.36, 5.51, 9.27], [-2.73, 6.3, 11.45], [-1.39, 5.52, 13.64], [-2.73, 6.31, 15.82], [-1.35, 5.54, 17.93], [-4.09, 8.67, 7.18], [-2.73, 7.88, 9.27], [-4.09, 8.66, 11.45], [-2.75, 7.88, 13.64], [-4.1, 8.67, 15.78], [-2.74, 7.93, 17.9], [2.73, 1.58, 7.18], [4.1, 0.79, 9.27], [2.73, 1.58, 11.45], [4.07, 0.8, 13.63], [2.72, 1.58, 15.77], [4.08, 0.8, 17.83], [1.37, 3.94, 7.18], [2.73, 3.15, 9.27], [1.36, 3.94, 11.45], [2.71, 3.16, 13.63], [1.35, 3.94, 15.77], [2.71, 3.16, 17.83], [0.0, 6.3, 7.18], [1.37, 5.51, 9.27], [0.0, 6.3, 11.45], [1.34, 5.53, 13.64], [-0.03, 6.3, 15.79], [1.35, 5.52, 17.84], [-1.36, 8.67, 7.18], [0.0, 7.88, 9.27], [-1.36, 8.66, 11.45], [-0.02, 7.89, 13.63], [-1.38, 8.67, 15.78], [-0.02, 7.89, 17.84], [5.46, 1.58, 7.18], [6.82, 0.79, 9.27], [5.46, 1.58, 11.45], [6.8, 0.8, 13.63], [5.44, 1.58, 15.76], [6.8, 0.78, 17.82], [4.1, 3.94, 7.18], [5.46, 3.15, 9.27], [4.09, 3.94, 11.45], [5.44, 3.17, 13.63], [4.08, 3.95, 15.76], [5.43, 3.16, 17.84], [2.73, 6.3, 7.18], [4.1, 5.51, 9.27], [2.73, 6.3, 11.45], [4.07, 5.53, 13.63], [2.71, 6.31, 15.78], [4.06, 5.53, 17.83], [1.37, 8.67, 7.18], [2.73, 7.88, 9.27], [1.36, 8.66, 11.45], [2.71, 7.89, 13.63], [1.35, 8.67, 15.78], [2.71, 7.89, 17.83], [8.19, 1.58, 7.18], [9.55, 0.79, 9.27], [8.19, 1.58, 11.45], [9.53, 0.8, 13.63], [8.18, 1.59, 15.77], [9.54, 0.78, 17.83], [6.82, 3.94, 7.18], [8.19, 3.15, 9.27], [6.82, 3.94, 11.45], [8.17, 3.17, 13.64], [6.82, 3.95, 15.79], [8.16, 3.13, 17.87], [5.46, 6.3, 7.18], [6.82, 5.51, 9.27], [5.46, 6.3, 11.45], [6.81, 5.53, 13.64], [5.45, 6.31, 15.77], [6.78, 5.52, 17.87], [4.1, 8.67, 7.18], [5.46, 7.88, 9.27], [4.09, 8.66, 11.45], [5.44, 7.89, 13.63], [4.08, 8.67, 15.77], [5.43, 7.9, 17.83], [7.98, 0.42, 31.22], [0.61, 0.36, 31.17], [2.5, 3.56, 30.71], [2.9, 7.98, 29.28], [9.77, 1.45, 29.21], [2.1, 1.23, 29.14], [4.31, 2.5, 27.75], [4.41, 8.86, 27.26], [0.63, 2.47, 27.2], [2.67, 3.66, 24.2], [8.07, 0.41, 24.28], [0.92, 0.53, 23.72], [3.05, 1.75, 22.26], [6.39, 1.33, 22.29], [9.57, 1.25, 22.24], [0.73, 2.61, 20.66], [4.62, 2.67, 20.36], [4.45, 8.87, 20.22], [6.16, 3.57, 31.22], [-1.21, 3.51, 31.17], [0.68, 6.71, 30.71], [6.53, 1.68, 29.28], [7.95, 4.6, 29.21], [0.29, 4.38, 29.14], [2.49, 5.65, 27.75], [8.05, 2.56, 27.26], [-1.19, 5.62, 27.2], [0.89, 6.82, 24.28], [6.11, 3.53, 24.19], [-0.9, 3.61, 23.79], [1.16, 4.97, 22.3], [4.35, 4.88, 22.29], [7.78, 4.48, 22.4], [-1.08, 5.69, 20.73], [2.69, 5.76, 20.22], [8.08, 2.62, 20.46], [4.34, 6.72, 31.22], [-3.03, 6.66, 31.17], [4.32, 0.41, 30.71], [4.71, 4.83, 29.28], [6.13, 7.75, 29.21], [-1.53, 7.53, 29.14], [0.67, 8.8, 27.75], [6.23, 5.71, 27.26], [-3.01, 8.77, 27.2], [4.51, 0.48, 24.21], [4.39, 6.79, 24.29], [-2.77, 6.86, 23.78], [-0.58, 7.99, 22.3], [2.66, 7.83, 22.24], [5.87, 7.67, 22.25], [-2.84, 8.78, 20.66], [0.87, 8.9, 20.21], [6.31, 5.68, 20.47]], "largest_force_eV_per_A": 0.052}, "run_times": ["structure search with the learned potential PET-MAD and D3 (150 atoms): 189 s on 16 vCPUs (AMD EPYC).", "r²SCAN+rVV10 relaxation of a slab in our DFT code, 3 runs (54 to 150 atoms): 102 to 686 s each on 16 vCPUs (AMD EPYC, Intel Xeon).", "r²SCAN+rVV10 single point of a slab in our DFT code (150 atoms): 424 s on 60 vCPUs (Intel Xeon).", "r²SCAN+rVV10 single point of a slab in our DFT code, 2 runs (54 to 96 atoms): 57 to 134 s each on 16 vCPUs (AMD EPYC)."]}